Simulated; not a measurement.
{"material": "OsB₂ on 4H-SiC(000-1)", "family": "contacts to silicon carbide", "design": {"semiconductor": "4H-SiC", "face": "(000-1)", "contact": "OsB2"}, "name": "OsB₂ on 4H-SiC(000-1)", "semiconductor": "4H-SiC", "semiconductor_face": "(000-1)", "contact": "OsB2", "contact_structure": "relaxed from COD 1510804", "contact_space_group": "Pmmn", "spin": "none, so any magnetic order is left out", "terminating_element": null, "segregated_element": null, "method": "Periodic cells of alternating semiconductor and contact, each with two interfaces and its own orientation of the contact, which takes the strain. The learned potential PET-MAD chose each cell's endings and arrangement. Our DFT code then relaxed all but the semiconductor's middle in r²SCAN (PAW, 480 eV). A barrier joins r²SCAN's Fermi level to the bulk's HSE06 band edges through the electrostatic potential in that middle, with spin–orbit coupling in the valence edge. It is the named face's, and the interface energy is the mean of that face's and the opposite one's. The interface energy is against the bulk semiconductor and the strained contact, whose strain energy is the learned potential's, at the chemical potentials given, which are in the middle of any range that is left free, and against the pure element for any added atoms. That with no reservoir has each cell at the potentials that favour it least, of those that the two crystals allow. A relaxation has settled once its forces are under 0.12 eV/Å and the next step promises under 0.03 eV, or once they are under 0.35 eV/Å and two steps have gained under 0.03 eV.", "check_against_measurements": {"summary": "This method failed its comparison with measurements on such contacts. Against 8 published barriers of cleanly laid or reacted contacts on bare 6H-SiC, it was 0.39 eV off (root mean square), and 0.18 eV too high on average. Seven more, on oxygen-covered 3C-SiC, were 0.71 eV too low. Over all 15, the difference between two contacts was 0.51 eV off, which is worse than the 0.41 eV of predicting none, and had the right sign in only 12 of 23 pairs that differ by 0.2 eV or more. Most compounds, and interface energies, are unchecked. The calculated gaps are 0.11 to 0.14 eV under the measured ones in Hara's thesis (Kyoto University). So these values are this method's, and aren't known to be a real contact's.", "properties": {}}, "notes": ["with one cell, the barrier is that of the arrangement found, and another search could give a different one", "on this polar face the barrier is rough, as the potential's slope in the semiconductor's middle is followed in a straight line to the face", "every interface is clean and at 0 K; the search lets the outer 3 to 4 Å of each crystal mix, which for a reactive metal can take up most or all of the contact, as that may be only 11 Å thick", "the search is short and can miss the lowest arrangement, and the barriers have no image lowering or band bending", "the k-mesh is shifted to leave out the zone's centre, so states at a band's very edge aren't sampled; a negative barrier means that the Fermi level lies in the band, and its size is rough", "VASP supplied the band edges' small steps from the k-mesh to the true extrema, and the spin–orbit shift", "the search could add or remove outer atoms, so the element that meets the contact needn't be the one that usually ends this face"], "electron_barrier_eV": 1.27, "hole_barrier_eV": 1.87, "hse06_band_gap_eV": 3.14, "interface_energy_J_per_m2": 1.75, "interface_energy_with_no_reservoir_J_per_m2": 2.22, "values_are": "means over the cells", "cells_without_a_result": 0, "barrier_standard_error_eV": 0.27, "barrier_standard_error_is": "from the 0.27 eV by which such a contact's cells usually scatter", "chemical_potentials_against_the_elements_eV": {"Si": -0.36, "C": -0.36, "Os": -0.35, "B": -0.17}, "cells": [{"contact_face": "(110)", "contact_strains_percent": [0.6, -3.1], "area_angstrom2": 65.5, "formula": "C64B66Os36Si72", "electron_barrier_eV": 1.27, "hole_barrier_eV": 1.87, "interface_energy_J_per_m2": 1.75, "rough_electron_barrier_at_the_opposite_face_eV": 1.93, "k_mesh": [6, 2, 1], "largest_force_eV_per_angstrom": 0.141, "relaxation_settled": true, "thickest_mixed_layer_angstrom": 0.0, "contact_atoms": 102, "contact_atoms_over_3.6_angstrom_from_the_semiconductors": 68, "structure_from_the_learned_potential": {"lattice_angstrom": [[4.614, 2.664, 0.0], [-6.152, 10.655, 0.0], [0.196, -4.365, 36.594]], "species": ["Os", "Os", "Os", "Os", "Os", "Os", "B", "B", "B", "B", "B", "B", "B", "B", "B", "B", "B", "B", "Os", "Os", "Os", "Os", "Os", "Os", "B", "B", "B", "B", "B", "B", "Si", "Si", "Si", "Si", "Si", "Si", "Si", "Si", "C", "C", "C", "C", "C", "C", "C", "C", "Si", "Si", "Si", "Si", "Si", "Si", "Si", "Si", "C", "C", "C", "C", "C", "C", "C", "C", "Si", "Si", "Si", "Si", "Si", "Si", "Si", "Si", "C", "C", "C", "C", "C", "C", "C", "C", "Si", "Si", "Si", "Si", "Si", "Si", "Si", "Si", "C", "C", "C", "C", "C", "C", "C", "C", "Si", "Si", "Si", "Si", "Si", "Si", "Si", "Si", "C", "C", "C", "C", "C", "C", "C", "C", "Si", "Si", "Si", "Si", "Si", "Si", "Si", "Si", "C", "C", "C", "C", "C", "C", "C", "C", "Si", "Si", "Si", "Si", "Si", "Si", "Si", "Si", "C", "C", "C", "C", "C", "C", "C", "C", "Si", "Si", "Si", "Si", "Si", "Si", "Si", "Si", "C", "C", "C", "C", "C", "C", "C", "C", "Si", "Si", "Si", "Si", "Si", "Si", "Si", "Si", "Os", "Os", "Os", "Os", "Os", "Os", "B", "B", "B", "B", "B", "B", "B", "B", "B", "B", "B", "B", "Os", "Os", "Os", "Os", "Os", "Os", "B", "B", "B", "B", "B", "B", "B", "B", "B", "B", "B", "B", "Os", "Os", "Os", "Os", "Os", "Os", "B", "B", "B", "B", "B", "B", "B", "B", "B", "B", "B", "B", "Os", "Os", "Os", "Os", "Os", "Os", "B", "B", "B", "B", "B", "B", "B", "B", "B", "B", "B", "B"], "cartesian_positions_angstrom": [[-1.206, 5.128, -15.446], [-3.249, 8.675, -15.444], [2.52, 3.991, -15.436], [0.482, 7.549, -15.423], [-1.567, 11.124, -15.411], [0.86, 1.579, -15.392], [-1.146, 8.906, -14.954], [0.885, 5.343, -14.946], [-0.86, 3.035, -14.934], [-2.901, 6.599, -14.94], [-4.938, 10.162, -14.902], [2.96, 1.798, -14.903], [1.726, 4.545, -13.446], [-1.159, 4.192, -13.441], [-3.109, 7.714, -13.437], [-0.318, 8.086, -13.404], [-2.346, 11.707, -13.375], [0.969, 0.607, -13.348], [-1.924, 9.497, -13.095], [-4.808, 9.12, -13.019], [-0.808, 2.104, -12.953], [2.104, 2.395, -12.925], [0.073, 5.873, -12.932], [-2.838, 5.601, -12.923], [0.401, 3.765, -12.628], [2.143, 6.07, -12.579], [0.117, 9.673, -12.577], [-3.595, 10.865, -12.361], [-1.635, 7.415, -12.364], [4.277, 2.54, -12.32], [-3.026, 5.37, -10.457], [1.601, 2.634, -10.442], [0.037, 5.395, -10.444], [-0.046, 10.7, -10.444], [-1.46, 2.637, -10.422], [-1.558, 7.955, -10.405], [-3.143, 10.652, -10.388], [4.559, 2.65, -10.351], [0.055, 3.58, -9.827], [-0.007, 8.886, -9.831], [1.596, 6.239, -9.803], [-3.099, 8.865, -9.779], [-1.588, 11.522, -9.746], [1.49, 0.884, -9.722], [3.066, 3.564, -9.702], [-1.511, 6.206, -9.707], [0.016, 3.566, -7.903], [0.002, 8.884, -7.91], [1.56, 6.225, -7.897], [-3.087, 8.872, -7.887], [-1.552, 11.533, -7.868], [1.524, 0.892, -7.856], [-1.526, 6.212, -7.857], [3.068, 3.562, -7.846], [0.016, 7.112, -7.262], [-1.542, 9.755, -7.256], [-3.078, 7.099, -7.253], [-4.623, 9.762, -7.246], [-1.523, 4.436, -7.248], [1.534, 4.457, -7.244], [-0.004, 1.795, -7.241], [-3.084, 12.432, -7.235], [-3.077, 12.432, -5.35], [-0.001, 1.785, -5.352], [-1.538, 9.763, -5.361], [-4.615, 9.766, -5.355], [0.007, 7.11, -5.364], [-3.077, 7.104, -5.36], [1.534, 4.447, -5.355], [-1.533, 4.438, -5.358], [-1.539, 11.54, -4.719], [1.535, 0.889, -4.718], [0.001, 8.881, -4.72], [-3.076, 8.878, -4.72], [1.54, 6.22, -4.718], [-1.534, 6.217, -4.726], [3.074, 3.556, -4.718], [0.002, 3.556, -4.713], [-1.538, 11.543, -2.832], [1.538, 0.888, -2.832], [0.0, 8.879, -2.832], [-3.076, 8.879, -2.832], [1.538, 6.215, -2.832], [-1.538, 6.215, -2.832], [3.076, 3.552, -2.832], [0.0, 3.552, -2.832], [0.0, 10.655, -2.209], [-3.076, 10.655, -2.209], [-3.076, 5.327, -2.209], [-1.538, 7.991, -2.209], [-1.538, 2.664, -2.209], [0.0, 5.327, -2.209], [0.0, 0.0, -2.209], [1.538, 2.664, -2.209], [0.0, 10.655, -0.315], [-3.076, 10.655, -0.315], [-3.076, 5.327, -0.315], [-1.538, 7.991, -0.315], [-1.538, 2.664, -0.315], [0.0, 5.327, -0.315], [0.0, 0.0, -0.315], [1.538, 2.664, -0.315], [-1.538, 11.543, 0.315], [1.538, 0.888, 0.315], [0.0, 8.879, 0.315], [-3.076, 8.879, 0.315], [1.538, 6.215, 0.315], [-1.538, 6.215, 0.315], [3.076, 3.552, 0.315], [0.0, 3.552, 0.315], [-1.538, 11.543, 2.203], [1.538, 0.888, 2.203], [0.0, 8.879, 2.203], [-3.076, 8.879, 2.203], [1.538, 6.215, 2.203], [-1.538, 6.215, 2.203], [3.076, 3.552, 2.203], [0.0, 3.552, 2.203], [-3.076, 12.431, 2.826], [0.0, 1.776, 2.826], [-1.538, 9.767, 2.826], [-4.614, 9.767, 2.826], [0.0, 7.103, 2.826], [-3.076, 7.103, 2.826], [1.538, 4.44, 2.826], [-1.538, 4.44, 2.826], [-3.081, 12.444, 4.713], [-0.012, 1.782, 4.725], [-1.53, 9.772, 4.688], [-4.605, 9.77, 4.688], [-0.001, 7.089, 4.726], [-3.066, 7.091, 4.713], [1.53, 4.432, 4.754], [-1.548, 4.436, 4.754], [-1.532, 11.56, 5.294], [1.526, 0.883, 5.323], [-0.009, 8.869, 5.322], [-3.057, 8.874, 5.295], [1.524, 6.2, 5.407], [-1.53, 6.22, 5.403], [3.085, 3.555, 5.402], [-0.02, 3.546, 5.406], [-3.048, 8.884, 7.151], [-1.517, 11.561, 7.151], [-0.016, 8.886, 7.193], [-4.614, 11.522, 7.193], [1.507, 6.194, 7.327], [-0.03, 3.533, 7.327], [3.095, 3.551, 7.322], [-1.528, 6.227, 7.324], [-4.604, 8.022, 7.695], [-3.042, 10.644, 7.696], [1.546, 2.639, 7.809], [-3.093, 5.342, 7.811], [-1.549, 8.042, 7.946], [-6.11, 10.616, 7.947], [3.026, 5.324, 8.013], [-0.027, 5.282, 8.015], [-3.039, 10.978, 9.493], [-4.312, 7.86, 9.494], [1.776, 2.298, 9.612], [-3.276, 5.717, 9.613], [-1.87, 8.284, 9.897], [-1.455, 12.883, 9.898], [2.854, 5.363, 9.985], [-0.081, 5.117, 9.987], [-4.015, 9.776, 11.202], [-1.23, 10.282, 11.205], [0.226, 2.892, 11.289], [1.079, 6.743, 11.293], [-1.775, 6.349, 11.329], [3.072, 3.282, 11.328], [0.598, 0.72, 11.702], [-0.624, 8.152, 11.707], [-1.422, 4.229, 11.751], [1.409, 4.648, 11.752], [-3.594, 7.662, 11.767], [-2.854, 11.703, 11.764], [-0.963, 9.264, 13.152], [-4.762, 10.517, 13.15], [-2.694, 6.962, 13.19], [3.141, 2.176, 13.186], [-0.637, 3.441, 13.227], [1.122, 5.719, 13.228], [-4.344, 8.315, 13.7], [-2.662, 10.723, 13.694], [-0.562, 7.202, 13.708], [-0.196, 1.238, 13.704], [-2.26, 4.778, 13.734], [1.471, 3.642, 13.734], [-2.239, 8.517, 14.205], [-1.437, 12.448, 14.198], [1.867, 1.425, 14.217], [0.63, 8.896, 14.224], [-0.173, 4.988, 14.233], [2.693, 5.348, 14.232], [0.33, 10.023, 15.687], [4.436, 2.918, 15.677], [2.392, 6.472, 15.704], [-1.403, 7.713, 15.685], [-3.46, 11.254, 15.682], [0.65, 4.164, 15.705], [-3.044, 9.052, 16.191], [1.059, 1.95, 16.19], [-0.989, 5.509, 16.203], [0.686, 7.932, 16.202], [-1.374, 11.478, 16.181], [2.74, 4.378, 16.205], [-0.959, 9.275, 16.706], [3.144, 2.169, 16.696], [1.097, 5.725, 16.711], [-2.699, 6.966, 16.71], [-4.757, 10.512, 16.699], [-0.646, 3.415, 16.71], [-2.998, 8.101, 18.181], [1.1, 0.991, 18.172], [-0.946, 4.55, 18.18], [-0.12, 8.454, 18.183], [-2.177, 11.996, 18.17], [1.93, 4.896, 18.181], [-1.758, 9.797, 18.693], [2.337, 2.684, 18.674], [0.288, 6.243, 18.689], [-2.649, 6.01, 18.703], [-4.708, 9.552, 18.678], [-0.596, 2.454, 18.688], [0.323, 10.02, 19.207], [4.42, 2.906, 19.186], [2.376, 6.462, 19.185], [-1.418, 7.71, 19.197], [-3.475, 11.249, 19.19], [0.633, 4.148, 19.193], [-1.712, 8.84, 20.674], [2.381, 1.723, 20.66], [0.335, 5.284, 20.661], [-3.454, 6.534, 20.681], [-5.517, 10.072, 20.667], [-1.408, 2.975, 20.658]]}, "structure_relaxed_in_r2scan": {"lattice_angstrom": [[4.614, 2.664, 0.0], [-6.152, 10.655, 0.0], [0.229, -4.57, 36.548]], "species": ["Os", "Os", "Os", "Os", "Os", "Os", "B", "B", "B", "B", "B", "B", "B", "B", "B", "B", "B", "B", "Os", "Os", "Os", "Os", "Os", "Os", "B", "B", "B", "B", "B", "B", "Si", "Si", "Si", "Si", "Si", "Si", "Si", "Si", "C", "C", "C", "C", "C", "C", "C", "C", "Si", "Si", "Si", "Si", "Si", "Si", "Si", "Si", "C", "C", "C", "C", "C", "C", "C", "C", "Si", "Si", "Si", "Si", "Si", "Si", "Si", "Si", "C", "C", "C", "C", "C", "C", "C", "C", "Si", "Si", "Si", "Si", "Si", "Si", "Si", "Si", "C", "C", "C", "C", "C", "C", "C", "C", "Si", "Si", "Si", "Si", "Si", "Si", "Si", "Si", "C", "C", "C", "C", "C", "C", "C", "C", "Si", "Si", "Si", "Si", "Si", "Si", "Si", "Si", "C", "C", "C", "C", "C", "C", "C", "C", "Si", "Si", "Si", "Si", "Si", "Si", "Si", "Si", "C", "C", "C", "C", "C", "C", "C", "C", "Si", "Si", "Si", "Si", "Si", "Si", "Si", "Si", "C", "C", "C", "C", "C", "C", "C", "C", "Si", "Si", "Si", "Si", "Si", "Si", "Si", "Si", "Os", "Os", "Os", "Os", "Os", "Os", "B", "B", "B", "B", "B", "B", "B", "B", "B", "B", "B", "B", "Os", "Os", "Os", "Os", "Os", "Os", "B", "B", "B", "B", "B", "B", "B", "B", "B", "B", "B", "B", "Os", "Os", "Os", "Os", "Os", "Os", "B", "B", "B", "B", "B", "B", "B", "B", "B", "B", "B", "B", "Os", "Os", "Os", "Os", "Os", "Os", "B", "B", "B", "B", "B", "B", "B", "B", "B", "B", "B", "B"], "cartesian_positions_angstrom": [[-1.264, 5.317, -15.434], [-3.298, 8.857, -15.446], [2.462, 4.19, -15.439], [0.424, 7.736, -15.401], [-1.635, 11.312, -15.455], [0.792, 1.779, -15.404], [-1.201, 9.104, -14.926], [0.828, 5.538, -14.946], [-0.912, 3.226, -14.941], [-2.948, 6.791, -14.921], [-4.99, 10.344, -14.924], [2.901, 1.992, -14.925], [1.662, 4.713, -13.417], [-1.214, 4.366, -13.405], [-3.186, 7.89, -13.377], [-0.385, 8.296, -13.324], [-2.424, 11.895, -13.377], [0.874, 0.791, -13.328], [-2.025, 9.703, -13.085], [-4.889, 9.326, -13.072], [-0.879, 2.263, -12.958], [2.015, 2.567, -12.962], [0.01, 6.05, -12.947], [-2.9, 5.746, -12.953], [0.336, 3.948, -12.577], [2.08, 6.25, -12.568], [0.042, 9.9, -12.448], [-3.679, 11.02, -12.434], [-1.686, 7.575, -12.332], [4.199, 2.704, -12.332], [-3.04, 5.366, -10.438], [1.593, 2.665, -10.44], [0.014, 5.404, -10.415], [-0.032, 10.623, -10.404], [-1.462, 2.633, -10.405], [-1.567, 7.948, -10.373], [-3.124, 10.643, -10.396], [4.568, 2.655, -10.37], [0.041, 3.588, -9.805], [-0.01, 8.845, -9.766], [1.592, 6.225, -9.802], [-3.112, 8.864, -9.775], [-1.566, 11.513, -9.774], [1.503, 0.893, -9.758], [3.072, 3.56, -9.7], [-1.528, 6.202, -9.698], [0.016, 3.564, -7.884], [-0.002, 8.862, -7.876], [1.561, 6.218, -7.883], [-3.092, 8.869, -7.881], [-1.55, 11.525, -7.881], [1.524, 0.888, -7.874], [-1.534, 6.204, -7.846], [3.071, 3.555, -7.846], [0.012, 7.092, -7.243], [-1.545, 9.751, -7.252], [-3.083, 7.096, -7.244], [-4.626, 9.761, -7.253], [-1.524, 4.431, -7.236], [1.54, 4.45, -7.237], [-0.001, 1.787, -7.244], [-3.081, 12.421, -7.246], [-3.077, 12.424, -5.354], [0.002, 1.778, -5.352], [-1.542, 9.759, -5.357], [-4.619, 9.762, -5.358], [0.007, 7.097, -5.35], [-3.079, 7.099, -5.353], [1.537, 4.44, -5.348], [-1.533, 4.431, -5.348], [-1.54, 11.536, -4.719], [1.536, 0.883, -4.719], [-0.002, 8.873, -4.72], [-3.08, 8.875, -4.72], [1.542, 6.212, -4.712], [-1.537, 6.21, -4.72], [3.077, 3.549, -4.721], [0.003, 3.549, -4.713], [-1.538, 11.543, -2.832], [1.538, 0.888, -2.832], [0.0, 8.879, -2.832], [-3.076, 8.879, -2.832], [1.538, 6.215, -2.832], [-1.538, 6.215, -2.832], [3.076, 3.552, -2.832], [0.0, 3.552, -2.832], [0.0, 10.655, -2.209], [-3.076, 10.655, -2.209], [-3.076, 5.327, -2.209], [-1.538, 7.991, -2.209], [-1.538, 2.664, -2.209], [0.0, 5.327, -2.209], [0.0, 0.0, -2.209], [1.538, 2.664, -2.209], [0.0, 10.655, -0.315], [-3.076, 10.655, -0.315], [-3.076, 5.327, -0.315], [-1.538, 7.991, -0.315], [-1.538, 2.664, -0.315], [0.0, 5.327, -0.315], [0.0, 0.0, -0.315], [1.538, 2.664, -0.315], [-1.538, 11.543, 0.315], [1.538, 0.888, 0.315], [0.0, 8.879, 0.315], [-3.076, 8.879, 0.315], [1.538, 6.215, 0.315], [-1.538, 6.215, 0.315], [3.076, 3.552, 0.315], [0.0, 3.552, 0.315], [-1.538, 11.543, 2.203], [1.538, 0.888, 2.203], [0.0, 8.879, 2.203], [-3.076, 8.879, 2.203], [1.538, 6.215, 2.203], [-1.538, 6.215, 2.203], [3.076, 3.552, 2.203], [0.0, 3.552, 2.203], [-3.076, 12.431, 2.826], [0.0, 1.776, 2.826], [-1.538, 9.767, 2.826], [-4.614, 9.767, 2.826], [0.0, 7.103, 2.826], [-3.076, 7.103, 2.826], [1.538, 4.44, 2.826], [-1.538, 4.44, 2.826], [-3.08, 12.445, 4.713], [-0.011, 1.782, 4.725], [-1.531, 9.77, 4.688], [-4.608, 9.772, 4.688], [-0.001, 7.092, 4.725], [-3.064, 7.093, 4.713], [1.529, 4.436, 4.754], [-1.546, 4.432, 4.754], [-1.534, 11.559, 5.291], [1.527, 0.885, 5.324], [-0.007, 8.873, 5.324], [-3.06, 8.875, 5.291], [1.522, 6.204, 5.409], [-1.526, 6.218, 5.396], [3.085, 3.56, 5.396], [-0.016, 3.545, 5.41], [-3.046, 8.884, 7.144], [-1.519, 11.567, 7.144], [-0.011, 8.895, 7.193], [-4.606, 11.525, 7.194], [1.508, 6.203, 7.332], [-0.025, 3.532, 7.332], [3.096, 3.556, 7.312], [-1.524, 6.232, 7.312], [-4.607, 8.035, 7.7], [-3.034, 10.639, 7.701], [1.556, 2.644, 7.812], [-3.083, 5.352, 7.811], [-1.546, 8.046, 7.942], [-6.109, 10.622, 7.941], [3.024, 5.325, 8.015], [-0.029, 5.284, 8.015], [-3.04, 10.983, 9.5], [-4.313, 7.854, 9.499], [1.822, 2.289, 9.607], [-3.259, 5.76, 9.605], [-1.906, 8.263, 9.888], [-1.49, 12.867, 9.886], [2.861, 5.348, 9.978], [-0.088, 5.13, 9.978], [-4.031, 9.774, 11.197], [-1.239, 10.273, 11.199], [0.239, 2.884, 11.271], [1.075, 6.758, 11.272], [-1.769, 6.341, 11.35], [3.068, 3.29, 11.354], [0.595, 0.718, 11.679], [-0.619, 8.15, 11.677], [-1.445, 4.208, 11.686], [1.383, 4.638, 11.687], [-3.643, 7.675, 11.781], [-2.863, 11.656, 11.787], [-0.941, 9.27, 13.153], [-4.747, 10.534, 13.154], [-2.706, 6.975, 13.195], [3.148, 2.16, 13.199], [-0.65, 3.432, 13.206], [1.107, 5.715, 13.207], [-4.335, 8.337, 13.728], [-2.64, 10.723, 13.739], [-0.572, 7.219, 13.728], [-0.187, 1.223, 13.732], [-2.266, 4.773, 13.731], [1.461, 3.645, 13.728], [-2.226, 8.522, 14.196], [-1.422, 12.456, 14.197], [1.878, 1.424, 14.217], [0.633, 8.91, 14.215], [-0.175, 4.984, 14.209], [2.691, 5.349, 14.208], [0.32, 10.015, 15.695], [4.43, 2.908, 15.684], [2.378, 6.458, 15.695], [-1.419, 7.71, 15.683], [-3.472, 11.254, 15.699], [0.627, 4.163, 15.693], [-3.056, 9.05, 16.187], [1.053, 1.952, 16.189], [-1.006, 5.502, 16.196], [0.677, 7.929, 16.188], [-1.382, 11.478, 16.192], [2.723, 4.371, 16.19], [-0.962, 9.264, 16.676], [3.14, 2.165, 16.678], [1.088, 5.716, 16.682], [-2.71, 6.969, 16.678], [-4.764, 10.518, 16.68], [-0.657, 3.413, 16.68], [-3.01, 8.087, 18.165], [1.091, 0.981, 18.164], [-0.955, 4.533, 18.167], [-0.138, 8.45, 18.161], [-2.196, 12.001, 18.164], [1.908, 4.897, 18.168], [-1.775, 9.796, 18.649], [2.32, 2.687, 18.66], [0.276, 6.236, 18.668], [-2.663, 6.003, 18.658], [-4.719, 9.548, 18.656], [-0.611, 2.444, 18.66], [0.312, 10.006, 19.159], [4.413, 2.902, 19.149], [2.371, 6.455, 19.15], [-1.429, 7.712, 19.145], [-3.484, 11.251, 19.148], [0.619, 4.145, 19.162], [-1.727, 8.821, 20.633], [2.361, 1.712, 20.64], [0.316, 5.261, 20.647], [-3.487, 6.52, 20.646], [-5.541, 10.067, 20.637], [-1.429, 2.974, 20.638]]}}], "notes_on_the_results": {"notes": ["the search could add or remove atoms at the chemical potentials given, as if from a reservoir, and the interface energy includes what that gained; had the two crystals been their only source, with pure elements left over, the same cells would give 2.22 J/m², or less if those elements reacted in turn"]}, "run_times": ["structure search with the learned potential PET-MAD, 3 runs (166 to 270 atoms): 819 to 1,398 s each on 16 vCPUs (AMD EPYC, Intel Xeon).", "r²SCAN relaxation in our DFT code (238 atoms): 551 s on 16 vCPUs (AMD EPYC).", "r²SCAN single point in our DFT code (238 atoms): 968 s on 16 vCPUs (Intel Xeon)."]}